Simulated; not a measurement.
{"formula": "In3Ga7Sn2", "space_group": "P2/m", "property": "plasma frequency and Fermi velocity", "method": {"name": "r²SCAN", "program": "The DFT code and BoltzTraP2 26.3.1", "known_error": "In our tests on 28 metals, its plasma frequencies missed the measured ones by 13% in the median and were mostly too high, most of all in the magnets Fe and FeSn, at 1.7 and 2.6 times the measured."}, "notes": ["BoltzTraP2 interpolated the bands from 12336 irreducible k-points. The sums over the Fermi surface are at 300 K, without spin–orbit coupling. The plasma frequency is Drude's, unscreened. All electrons are taken to have one mean free path λ, which isn't calculated. Correlations that make electrons heavier are left out.", "The remaining notes are on the crystal's structure and ground state.", "r²SCAN puts grey tin, the reference for Sn, about 0.1 eV per atom too far below white tin, the metal (against the real difference in Mehl et al., arXiv:2010.07168). So a metal's formation energy can be about 0.1 eV too high for each Sn atom, as our fit to measured intermetallics also finds, with a wide scatter. That changes its energy above the hull only where elemental Sn is a competing phase."], "caution": "The crystal's structure or ground state is in some doubt; see the notes after the results.", "structure": {"cell": {"a": 4.094, "b": 4.017, "c": 16.701, "beta": 94.94}, "sites": [["In", "1a", 0, 0, 0], ["In", "2n", 0.2388, 0.5, 0.6024], ["Ga", "1e", 0.5, 0.5, 0], ["Ga", "2m", 0.2424, 0, 0.4499], ["Ga", "2m", 0.1564, 0, 0.8401], ["Ga", "2n", 0.329, 0.5, 0.1485], ["Sn", "2m", 0.3884, 0, 0.2783]], "relaxed_in": "r²SCAN", "starting_structure": "a calculated one from the Alexandria database"}, "values": {"plasma_frequency_eV": 7.15, "rms_fermi_velocity_1e5_m_per_s": 10.2, "resistivity_times_mean_free_path_1e-16_ohm_m2": 10.3, "lowest_plasma_frequency_eV": 6.79, "highest_plasma_frequency_eV": 7.37, "resistivity_times_mean_free_path_along_best_axis_1e-16_ohm_m2": 9.79, "resistivity_times_mean_free_path_along_worst_axis_1e-16_ohm_m2": 11.2}, "ground_state": {"method": "r²SCAN", "program": "dft", "energy_above_hull_meV_per_atom": 141, "magnetic_order": "none"}, "notes_on_the_results": {"notes": ["The plasma frequency is 7.37 eV along b, 7.28 at 25° from the normal to the bc plane and 6.79 at 12° from [10−1], with a root mean square of 7.15. On their own k-mesh, these sums have 0.43 states per eV and atom at the Fermi level.", "The resistivity times λ is 9.79 × 10⁻¹⁶ Ω m² along b, 10.1 at 29° from the normal to the bc plane and 11.2 at 16° from [10−1], with a harmonic mean of 10.3.", "The remaining notes are on the crystal's structure and ground state.", "The crystal's relaxation moved far from the starting structure."]}, "run_times": {"this_property": ["r²SCAN single point with band energies, 20 runs (12 atoms, 160 k-points): from 9 s (bands at 86 k-points) to 1.8 min (bands at 1,542 k-points) on 16 vCPUs, summing to 15 min.", "BoltzTraP2, band interpolation and Boltzmann transport, 4 runs (12 atoms): from 11 s (11 bands, 86 irreducible k-points) to 39 s (12 bands, 1,560 irreducible k-points) on 4 vCPUs (Intel Xeon), summing to 85 s.", "BoltzTraP2, band interpolation and Boltzmann transport, 2 runs (12 atoms, 12 bands): 69 s (4,384 irreducible k-points) and 8.2 min (12,336 irreducible k-points) on 32 vCPUs (Intel Xeon).", "Together these used 9.2 vCPU-hours."]}}